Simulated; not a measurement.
{"formula": "VRuAg2", "space_group": "P4/nmm", "property": "orbital make-up of the electronic states", "method": {"name": "r²SCAN, with Löwdin's projections of the states", "program": "our DFT code", "known_error": "In our tests on 61 crystals, our DFT code and VASP agreed within 0.05 eV on a centre and 1 point on a share nine times in ten, but another choice of orbitals often changes a share by 10 to 60% of itself, and typically moves a centre by 0.1 eV, or by 0.3 for an early metal's d and 0.7 for a metal's p."}, "notes": ["Our DFT code projects the states on free atoms' orbitals, made orthogonal by Löwdin's method, and our own script averages over energy, so counts and shares are approximate.", "A shell's centre is the mean energy of the middle 80% of its filled states, over all its element's atoms, and its marks are the means around their 10% and 90% points. Its count includes its share of the bonds, so a formally empty shell has one too.", "Energies are from the Fermi level, and states are counted down to −12 eV, or −17 for V 3d. A shell may have gaps between its marks, so its centre is a mean and needn't be a level. Weight in a distant band can pull a mark far out, and the centre too.", "Densities of states are of both spins, and are converged to about 5%, except beside narrow peaks and in dips. Those at the Fermi level are averaged over about 0.1 eV, so beside a steep edge they take in its tail.", "The rest of the states lies in shells that aren't named, such as most elements' outer s, or in no orbital, as between the atoms. Most metals' empty p shells aren't projected on, so their neighbours' counts and shares take in part of that weight."], "values": {"filled_shells": {"V 3d": {"electrons_per_atom": 3.9, "centre_eV": -2.53, "lower_mark_eV": -4.4, "upper_mark_eV": -0.8}, "Ru 4d": {"electrons_per_atom": 7.4, "centre_eV": -2.82, "lower_mark_eV": -4.9, "upper_mark_eV": -1.1}, "Ag 4d": {"electrons_per_atom": 9.9, "centre_eV": -4.66, "lower_mark_eV": -6.0, "upper_mark_eV": -3.2}}, "states_at_the_fermi_level_per_eV_per_atom": 0.5, "mean_states_per_eV_per_atom_in_ranges_from_the_fermi_level": {"−1.5 to 0 eV": 0.59, "−0.3 to 0 eV": 0.42, "0 to 0.3 eV": 0.55, "0 to 1.5 eV": 0.68}, "shares_at_the_fermi_level_percent": {"Ru 4d": 31, "V 3d": 29, "Ag 4d": 5, "the rest": 34}, "states_at_the_fermi_level_per_eV_per_atom_of_its_element": {"V 3d": 0.59, "Ru 4d": 0.63, "Ag 4d": 0.052}}, "structure": {"origin_choice": 2, "cell": {"a": 2.939, "c": 14.305}, "sites": [["V", "2c", 0.25, 0.25, 0.0546], ["Ru", "2c", 0.25, 0.25, 0.8532], ["Ag", "2c", 0.25, 0.25, 0.2901], ["Ag", "2c", 0.25, 0.25, 0.5704]], "relaxed_in": "r²SCAN", "starting_structure": "a calculated one from the Alexandria database"}, "ground_state": {"method": "r²SCAN", "program": "our DFT code", "energy_above_hull_meV_per_atom": 97, "magnetic_order": "none"}, "notes_on_the_results": {"notes": ["Within 1.5 eV of the Fermi level the density of states, per eV and atom and averaged over about 0.1 eV, is highest (1.14) at +1.40 eV. Within 1.5 eV of the Fermi level it is lowest (0.35) at −0.35 eV."]}, "run_times": {"this_property": ["Our DFT code, r²SCAN single point with density of states (8 atoms, 432 k-points, 2,420-point k-mesh for the density of states): 36 s on 16 vCPUs (Intel Xeon)."]}}